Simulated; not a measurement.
{"formula": "Ga2SnTe4", "space_group": "Cccm", "property": "relaxed structure and formation energy", "method": {"name": "r²SCAN+rVV10", "program": "dft"}, "notes": ["A learned potential took the relaxation's first steps, and DFT finished it. No distortion of lower symmetry was looked for, except any that an order of spins or orbitals brings, so the crystal may be unstable against one.", "The values with spin–orbit coupling rest on a further run, with no atom moved. All the others leave it out.", "The hull is built from a list of measured and predicted phases of these elements, in the same method. Most of those were relaxed by a learned potential and then loosely by DFT, which in a few left the potential's cell as it was.", "A label such as Te1 counts that element's sites, in the structure's order.", "The formation energy is relative to α-Ga, grey Sn and trigonal Te.", "Our list of phases has no other structure of this formula, so none was compared.", "Without spin–orbit coupling, a narrow gap in r²SCAN+rVV10 of a compound of Sb, Te, Hg or Tl can be too wide as well as too narrow.", "With spin–orbit coupling a gap in r²SCAN+rVV10 is usually too narrow, so it needn't be nearer the real one than the gap without."], "values": {"formation_energy_eV_per_atom": -0.315, "energy_above_hull_meV_per_atom": 43, "cohesive_energy_eV_per_atom": 3.11, "band_gap_eV": 0.82, "gap_is_direct": false, "least_direct_gap_eV": 0.91, "density_g_per_cm3": 5.89, "volume_Å3_per_atom": 30.96, "magnetic_order": "none", "formation_energy_with_spin_orbit_eV_per_atom": -0.305, "band_gap_with_spin_orbit_eV": 0.7, "least_direct_gap_with_spin_orbit_eV": 0.85, "dimensions_of_bonding": 3, "is_polar": false, "nearest_neighbours_Å": {"Ga–Te": 2.62, "Sn–Te": 3.35}, "neighbours": {"Ga": "4 Te (1 at 2.62, 2 at 2.64 and 1 at 2.66 Å) [GaTe₄ tetrahedron, angles 100 to 118°]", "Sn": "8 Te (4 at 3.35 and 4 at 3.39 Å)", "Te1": "2 Ga at 2.64 Å (79° apart) and 2 Sn at 3.39 Å", "Te2": "2 Ga at 2.62 and 2.66 Å (80° apart) and 2 Sn at 3.35 Å"}, "shortest_distances_of_other_pairs_Å": {"Ga–Ga": 3.35}, "lowest_mixture_of_other_formulas": [{"formula": "Ga6SnTe10", "space_group": "C2", "share_of_atoms": 0.809, "formation_energy_eV_per_atom": -0.376, "structure_is_from": "the Materials Project"}, {"formula": "SnTe", "space_group": "Fm-3m", "share_of_atoms": 0.191, "formation_energy_eV_per_atom": -0.283, "structure_is_from": "the Materials Project"}], "energy_above_that_mixture_meV_per_atom": 43}, "structure": {"cell": {"a": 6.729, "b": 11.336, "c": 11.363}, "sites": [["Ga", "8l", 0.0017, 0.26, 0], ["Sn", "4a", 0, 0, 0.25], ["Te", "8k", 0.25, 0.25, 0.1794], ["Te", "8l", 0.2345, 0.9284, 0]], "relaxed_in": "r²SCAN+rVV10", "before_relaxation": {"source": "a calculated one from the Alexandria database", "space_group": "Cccm", "cell": {"a": 6.8, "b": 11.472, "c": 11.507}, "sites": [["Ga", "8l", 0.0021, 0.2609, 0], ["Sn", "4a", 0, 0, 0.25], ["Te", "8k", 0.25, 0.25, 0.1801], ["Te", "8l", 0.2315, 0.9288, 0]]}}, "notes_on_the_results": {"notes": ["Through its 4 Te, Ga shares edges with 2 Ga and 2 Sn, and corners with 4 Sn. Through its 8 Te, Sn shares edges with 4 Ga and 2 Sn, and corners with 8 Ga and 4 Sn.", "No moments survive from a start with parallel spins.", "The band gap is indirect, from the zone-boundary point k = (0, 0, 0.5) to a point near k = (0.27, 1, 0). The least direct gap lies at a point near k = (0.27, 1, 0). Here k is in the reciprocal axes of the conventional cell."], "on_the_method": {"known_error": "On compounds with a large volume per atom in our tests, it missed measured formation enthalpies by 0.06 eV per atom and volumes by 1.7% on average. Its competing phases and elements may have used any of our builds. Put on one zero, their energies agreed within 0.13 meV per atom in nine of ten, but about one magnetic run in fifty ended in another state."}}, "run_times": {"relaxation_and_ground_state": ["The learned potential PET-MAD, first guess at the structure, which DFT may not use (14 atoms): 11 s on 4 vCPUs (AMD EPYC).", "r²SCAN+rVV10 single point, 2 runs (14 atoms): 9 s (32 k-points) and 22 s (24 k-points, spin-polarised) on 4 vCPUs (AMD EPYC).", "r²SCAN+rVV10 relaxation, 2 runs (14 atoms): 12 s (48 k-points, 6 steps) and 13 s (108 k-points, 2 steps) on 16 vCPUs (AMD EPYC).", "r²SCAN+rVV10 single point with band energies, 2 runs (14 atoms, 48 k-points): 12 s (bands at 57 k-points) and 13 s (bands at 49 k-points) on 16 vCPUs (AMD EPYC).", "r²SCAN+rVV10 single point with band energies (14 atoms, 48 k-points, bands at 6 k-points): 16 s on 4 vCPUs (AMD EPYC).", "r²SCAN+rVV10+SOC single point with band energies, 2 runs (14 atoms, 32 k-points): 16 s (with a search for the band edges over many further k-points) and 19 s (bands at 11 k-points) on 16 vCPUs (AMD EPYC).", "Together these used 27 vCPU-minutes."]}}